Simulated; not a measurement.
{"formula": "Hf2ZrNi2Pt2As4", "space_group": "Pm", "property": "plasma frequency and Fermi velocity", "method": {"name": "r²SCAN", "program": "The DFT code and BoltzTraP2 26.3.1", "known_error": "In our tests on 28 metals, its plasma frequencies missed the measured ones by 13% in the median and were mostly too high, most of all in the magnets Fe and FeSn, at 1.7 and 2.6 times the measured."}, "notes": ["BoltzTraP2 interpolated the bands from 798 irreducible k-points. The sums over the Fermi surface are at 300 K, without spin–orbit coupling. The plasma frequency is Drude's, unscreened. All electrons are taken to have one mean free path λ, which isn't calculated. Correlations that make electrons heavier are left out."], "caution": "Some of these results are doubtful; see the notes after them.", "values": {"plasma_frequency_eV": 1.14, "rms_fermi_velocity_1e5_m_per_s": 1.99, "resistivity_times_mean_free_path_1e-16_ohm_m2": 79.2, "lowest_plasma_frequency_eV": 0.82, "highest_plasma_frequency_eV": 1.35, "resistivity_times_mean_free_path_along_best_axis_1e-16_ohm_m2": 59.9, "resistivity_times_mean_free_path_along_worst_axis_1e-16_ohm_m2": 147}, "structure": {"cell": {"a": 6.524, "b": 3.867, "c": 7.419, "beta": 90.13}, "sites": [["Hf", "1a", 0, 0, 0], ["Hf", "1b", 0.4452, 0.5, 0.5014], ["Zr", "1a", 0.5164, 0, 0.1273], ["Ni", "1a", 0.6042, 0, 0.7583], ["Ni", "1b", 0.3661, 0.5, 0.8635], ["Pt", "1a", 0.1427, 0, 0.3906], ["Pt", "1b", 0.8087, 0.5, 0.2525], ["As", "1a", 0.2304, 0, 0.7133], ["As", "1a", 0.749, 0, 0.4679], ["As", "1b", 0.2266, 0.5, 0.1645], ["As", "1b", 0.7316, 0.5, 0.9009]], "relaxed_in": "r²SCAN", "starting_structure": "a calculated one from the Open Quantum Materials Database"}, "ground_state": {"method": "r²SCAN", "program": "dft", "energy_above_hull_meV_per_atom": 88, "magnetic_order": "none"}, "notes_on_the_results": {"notes": ["The plasma frequency is 1.35 eV along b, 1.19 at 5° from c and 0.82 at 5° from the normal to the bc plane, with a root mean square of 1.14. On their own k-mesh, these sums have 0.22 states per eV and atom at the Fermi level.", "The resistivity times λ is 59.9 × 10⁻¹⁶ Ω m² along b, 69.6 at 5° from c and 147 at 5° from the normal to the bc plane, with a harmonic mean of 79.2.", "In this method it has few carriers, whose number rests on a slight overlap of the bands, so these figures are only rough."]}, "run_times": {"this_property": ["r²SCAN single point with band energies, 5 runs (11 atoms, 240 k-points): from 21 s (bands at 110 k-points) to 54 s (bands at 798 k-points) on 16 vCPUs (AMD EPYC), summing to 3.3 min.", "BoltzTraP2, band interpolation and Boltzmann transport, 3 runs (11 atoms, 4 bands): from 3 s (110 irreducible k-points) to 5 s (798 irreducible k-points) on 4 vCPUs (AMD EPYC), summing to 11 s.", "Together these used 54 vCPU-minutes."]}}